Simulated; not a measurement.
{"formula": "LaScF6", "space_group": "Fm-3m", "property": "surface energy and band edges", "of": {"face": "(1 0 0)", "termination": "F, with LaScF4 at 2.34 Å beneath it as cut"}, "method": {"name": "r²SCAN on a slab, with HSE06 for the band edges that are marked so", "program": "dft", "known_error": "In our tests on ten faces, ionisation energies were on average 0.4 eV off in HSE06 and 0.8 in r²SCAN, and up to 1.1 and 1.7 too low (MgO), and seven faces' affinities 0.3 and 0.4 eV off on average, and up to 0.9 and 1.2; the surface energy is untested."}, "notes": ["The band edges are the crystal's own, and leave out the face's states in the gap.", "The cut isn't flat, but goes round some atoms.", "The cut breaks 5.3 Sc–F (2.02 Å) bonds per nm², for the two new faces together.", "The slab is bare and stoichiometric. A learned potential (PET-OMat) chose its cut and starting positions, from which r²SCAN relaxed it, with its middle held. A reconstruction may have been missed.", "The remaining notes are on the crystal's structure and ground state.", "The gap of a halide in r²SCAN is typically 25 to 35% too narrow, by our tests."], "caution": "Some of these results are doubtful; see the notes after them.", "structure": {"cell": {"a": 8.708}, "sites": [["La", "4a", 0, 0, 0], ["Sc", "4b", 0.5, 0.5, 0.5], ["F", "24e", 0.2682, 0, 0]], "relaxed_in": "r²SCAN", "starting_structure": "a calculated one from the Alexandria database", "slab": {"atoms": 40, "thickness_A": 21.8, "surface_cell": {"a": 6.16, "b": 6.16, "gamma": 90.0}}}, "values": {"surface_energy_J_per_m2": 0.6, "ionisation_energy_eV": 10.98, "electron_affinity_eV": 3.4, "ionisation_energy_hse06_eV": 12.15, "electron_affinity_hse06_eV": 2.86, "gap_at_face_eV": 6.23, "filled_surface_states_above_valence_top_eV": 1.35, "tensile_surface_stress_averaged_over_directions_N_per_m": 0.0, "outer_atoms_move_out_from_slab_middle_A": {"F": -0.03}}, "ground_state": {"method": "r²SCAN", "program": "dft", "energy_above_hull_meV_per_atom": 98, "magnetic_order": "none"}, "notes_on_the_results": {"notes": ["The gap is wider than any in our tests, so the band edges may be off by more than in those.", "Another cut of this face gives 0.53 J/m²."]}, "run_times": {"this_property": ["The learned potential PET-OMat, first guess at the structure, which DFT may not use (8 atoms): 10 s on 4 vCPUs (AMD EPYC).", "The learned potential PET-OMat, screening and relaxations of candidate slabs, 3 runs (at most 128 atoms): from 2.8 min (1 face) to 8.9 min (7 faces) on 16 vCPUs (AMD EPYC), summing to 16 min.", "r²SCAN relaxation in a fixed cell, 11 runs (cell with vacuum): from 11 s (40 atoms, 9 k-points, 5 steps) to 3.0 min (64 atoms, 6 k-points, 14 steps) on 16 vCPUs (Intel Xeon), summing to 9.4 min.", "r²SCAN single point, 13 runs: from 8 s (8 atoms, 96 k-points) to 66 s (40 atoms, 16 k-points, cell with vacuum) on 4 vCPUs (Intel Xeon), summing to 6.0 min.", "r²SCAN single point, 6 runs (cell with vacuum): from 14 s (48 atoms, 8 k-points) to 47 s (64 atoms, 8 k-points) on 16 vCPUs (Intel Xeon), summing to 2.7 min.", "r²SCAN single point with band energies, 5 runs (cell with vacuum): from 26 s (48 atoms, 12 k-points, bands at 16 k-points) to 2.9 min (64 atoms, 8 k-points, bands at 17 k-points) on 16 vCPUs (Intel Xeon), summing to 4.8 min.", "r²SCAN single point with band energies, 2 runs (8 atoms, bands at 1 k-point): 4 s (3×3×3 k-mesh) and 4 s (4×4×4 k-mesh) on 4 vCPUs (Intel Xeon).", "HSE06 single point, 5 runs: from 9 s (8 atoms, 3×3×3 k-mesh) to 68 s (24 atoms, 4 k-points, cell with vacuum) on 16 vCPUs (Intel Xeon), summing to 2.8 min.", "Together these used 9.9 vCPU-hours.", "These runs were for 6 cuts of its faces together."]}}